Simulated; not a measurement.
{"formula": "PaBr5", "space_group": "P2_1/c", "property": "effective masses", "method": {"name": "r²SCAN+rVV10 without spin–orbit coupling or phonons, as the bare bands' conductivity masses, averaged over each edge's carriers at 300 K", "program": "The DFT code and BoltzTraP2 26.3.1"}, "notes": ["A carrier's mass is the harmonic mean over directions.", "The distance to the next band is the least at one k-point, among the states within 0.1 eV of the edge.", "A density-of-states mass gives the effective density of states at 300 K, and can lie under the conductivity mass where a band isn't parabolic.", "Values are capped at 50 mₑ. A heavier mass is only rough, and the interpolation's noise can make it far too light.", "In reality an actinide's 5f bands are much changed by spin–orbit coupling and by correlation, which are left out, so the figures for any edge that is made of them are only a rough guide.", "Coordinates of k are in the reciprocal axes of the conventional cell.", "The remaining notes are on the crystal's structure and ground state.", "Few compounds of Pa have been made, so a missing competing phase is likelier than usual.", "Where empty 5f levels set the gap, that in r²SCAN+rVV10 can be far narrower than a hybrid functional's, and we haven't tested it against measurement.", "With spin–orbit coupling a gap in r²SCAN+rVV10 is usually too narrow, so it needn't be nearer the real one than the gap without."], "caution": "Some of these results are doubtful; see the notes after them.", "structure": {"cell": {"a": 8.52, "b": 11.209, "c": 12.146, "beta": 133.34}, "sites": [["Pa", "4e", 0.2208, 0.1387, 0.1667], ["Br", "4e", 0, 0.6265, 0.2529], ["Br", "4e", 0.186, 0.6178, 0.6427], ["Br", "4e", 0.1933, 0.1262, 0.6457], ["Br", "4e", 0.4092, 0.1251, 0.0616], ["Br", "4e", 0.4035, 0.6252, 0.0502]], "relaxed_in": "r²SCAN+rVV10", "starting_structure": "a calculated one from the Materials Project"}, "values": {"electron_mass_mₑ": "over 50", "electron_masses_by_direction_mₑ": {"at 6° from the normal to the bc plane": "over 50", "along b": "over 50", "at 6° from c": "over 50"}, "electron_density_of_states_mass_mₑ": 28, "effective_density_of_conduction_states_at_300_K_per_cm3": 3.7e+21, "conduction_bottom_at": "Γ", "distance_to_the_next_conduction_band_eV": 0.0, "hole_mass_mₑ": 3.8, "hole_masses_by_direction_mₑ": {"at 11° from a": 1.7, "at 11° from the normal to the ab plane": 8.5, "along b": 10}, "hole_density_of_states_mass_mₑ": 7.7, "effective_density_of_valence_states_at_300_K_per_cm3": 5.4e+20, "valence_top_at": "near k = (0.46, 0.23, −0.44)", "distance_to_the_next_valence_band_eV": 0.0}, "ground_state": {"method": "r²SCAN+rVV10", "program": "dft", "energy_above_hull_meV_per_atom": 0, "magnetic_order": "none"}, "notes_on_the_results": {"notes": ["Electrons, whose edge lies at Γ: 82 mₑ at 6° from the normal to the bc plane, 96 along b and 590 at 6° from c, with a harmonic mean of 120. Their density-of-states mass, with all bands and valleys, is 27.9 mₑ. At the edge's own wavevector, the next band lies 0.01 eV higher. Among the states within 0.1 eV of the edge, that vertical distance falls to zero.", "With spin–orbit coupling the conduction bottom is at a point near k = (0.42, 0, −0.67), so the electrons' masses may differ from these."], "on_the_method": {"known_error": "We have no test on crystals of molecules or on bands as narrow as its electrons' and holes', whose masses depend strongly on the functional, and whose real carriers often hop as small polarons."}}, "run_times": {"this_property": ["r²SCAN+rVV10 single point with band energies, 7 runs (24 atoms, 12 k-points): from 8 s (bands at 2 k-points) to 68 s (bands at 320 k-points) on 16 vCPUs (AMD EPYC), summing to 4.3 min.", "BoltzTraP2, band interpolation and Boltzmann transport (24 atoms, 29 bands, 456 irreducible k-points): 14 s on 4 vCPUs (AMD EPYC).", "Together these used 70 vCPU-minutes."]}}